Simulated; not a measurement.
{"formula": "LiPd3Al", "space_group": "Cmcm", "property": "electric field gradients and quadrupole couplings", "method": {"name": "r²SCAN", "program": "our DFT code", "known_error": "In our tests on 74 crystals, 83 quadrupole couplings of various elements lay typically 10% from the measured ones, and within 25% four times in five, though small ones can be far off."}, "notes": ["The gradients are for atoms at rest. Vzz is the tensor's principal value of largest size. A coupling is the size of eQVzz/h, for the isotope's tabulated quadrupole moment Q (Stone, IAEA, INDC(NDS)-0833, 2021). A site's number counts its element's sites in the structure's order."], "caution": "Some of these results are doubtful; see the notes after them.", "values": {"sites": {"Li": {"Vzz_1e21_V_per_m2": -0.01}, "Pd1": {"Vzz_1e21_V_per_m2": 0.86, "asymmetry": 0.96, "isotope": "105Pd", "quadrupole_coupling_size_MHz": 13.8, "highest_NQR_line_MHz": 3.67}, "Pd2": {"Vzz_1e21_V_per_m2": 1.44, "asymmetry": 0.01, "isotope": "105Pd", "quadrupole_coupling_size_MHz": 23.0, "highest_NQR_line_MHz": 6.89}, "Pd3": {"Vzz_1e21_V_per_m2": -1.12, "asymmetry": 0.7, "isotope": "105Pd", "quadrupole_coupling_size_MHz": 17.9, "highest_NQR_line_MHz": 4.97}, "Al": {"Vzz_1e21_V_per_m2": -0.15, "asymmetry": 0.19, "Vzz_axis": "along b", "isotope": "27Al", "quadrupole_coupling_size_MHz": 0.532, "highest_NQR_line_MHz": 0.159}}}, "structure": {"cell": {"a": 4.111, "b": 16.123, "c": 4.118}, "sites": [["Li", "4c", 0, 0.1516, 0.25], ["Pd", "4c", 0, 0.5607, 0.25], ["Pd", "4c", 0, 0.7498, 0.25], ["Pd", "4c", 0, 0.9392, 0.25], ["Al", "4c", 0, 0.3481, 0.25]], "relaxed_in": "r²SCAN", "starting_structure": "a guess, made by putting other elements into another crystal's structure, and relaxing or resizing it with learned potentials"}, "ground_state": {"method": "r²SCAN", "program": "our DFT code", "energy_above_hull_meV_per_atom": 0, "magnetic_order": "none"}, "notes_on_the_results": {"notes": ["At Al, a coarser mesh of k-points changes the gradient by 7%.", "By Löwdin's projections, Al's p orbital along the axis of Vzz holds 0.78 electrons, and the two across it 0.74 each on average. These counts move charge from anions to cations, so they compare only between sites with like neighbours, and to about 0.03 electron. In our tests an imbalance of under 0.2 electron followed the gradient poorly.", "The gradient at Pd1, Pd2 and Pd3 is what is left of large parts that cancel. In our repeats of gradients over 0.3 × 10²¹ V/m² that passed our other checks, our DFT code's and VASP's sizes differed by over a quarter at 3 of 36 sites of Pd and 12 of 55 of Pt.", "At Li, Pd1, Pd2 and Pd3, a coarser mesh of k-points may change the gradient by up to a quarter, or by 0.04 × 10²¹ V/m² where it is small.", "At Li the asymmetry comes out as 0.20, and 7Li's coupling and highest NQR line as 0.012 and 0.006 MHz. Only Vzz is given as a value, and it shows only that the gradient is near zero, since in a metal so small a one may be mostly the k-mesh's noise.", "Where the asymmetry is near 1, Vzz's sign and axis say little."]}, "run_times": {"this_property": ["Our DFT code, r²SCAN single point with electric field gradients, 2 runs (10 atoms): 8 s (1,440 k-points) and 13 s (2,940 k-points) on 16 vCPUs (AMD EPYC).", "Our DFT code, r²SCAN single point (10 atoms, 630 k-points): 20 s on 4 vCPUs (AMD EPYC).", "Together these used 6.9 vCPU-minutes."]}}